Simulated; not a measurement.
{"formula": "GdPd2Ge", "space_group": "Pnma", "property": "orbital make-up of the electronic states", "method": {"name": "r²SCAN, with Löwdin's projections of the states", "program": "our DFT code", "known_error": "In our tests on 61 crystals, our DFT code and VASP agreed within 0.05 eV on a centre and 1 point on a share nine times in ten, but another choice of orbitals often changes a share by 10 to 60% of itself, and typically moves a centre by 0.1 eV, or by 0.3 for an early metal's d and 0.7 for a metal's p."}, "notes": ["Our DFT code projects the states on free atoms' orbitals, made orthogonal by Löwdin's method, and our own script averages over energy, so counts and shares are approximate.", "A shell's centre is the mean energy of the middle 80% of its filled states, over all its element's atoms, and its marks are the means around their 10% and 90% points. Its count includes its share of the bonds, so a formally empty shell has one too.", "r²SCAN puts Gd's filled 4f states about 3 eV too high, and its empty ones too low.", "Energies are from the Fermi level, and states are counted down to −12 eV, or −17 for Gd 5d, Ge 4s and Ge 4p. A shell may have gaps between its marks, so its centre is a mean and needn't be a level. Weight in a distant band can pull a mark far out, and the centre too.", "Densities of states are of both spins, and are converged to about 5%, except beside narrow peaks and in dips. Those at the Fermi level are averaged over about 0.1 eV, so beside a steep edge they take in its tail.", "The rest of the states lies in shells that aren't named, such as most elements' outer s, or in no orbital, as between the atoms. Most metals' empty p shells aren't projected on, so their neighbours' counts and shares take in part of that weight.", "The d shell of Gd is wide enough to take in part of the neighbours' states, so its weight in the filled states and at the Fermi level can be too high.", "These states are calculated without spin–orbit coupling, which would split Gd 4f.", "The remaining notes are on the crystal's structure and ground state.", "r²SCAN can choose the wrong magnetic order in a metal."], "caution": "The crystal's structure or ground state is in some doubt; see the notes after the results.", "structure": {"cell": {"a": 7.49, "b": 7.039, "c": 5.616}, "sites": [["Gd", "4c", 0.032, 0.25, 0.1479], ["Pd", "8d", 0.1791, 0.0517, 0.5885], ["Ge", "4c", 0.3791, 0.25, 0.8514]], "relaxed_in": "r²SCAN", "starting_structure": "a calculated one from the Open Quantum Materials Database"}, "values": {"filled_shells": {"Gd 5d": {"electrons_per_atom": 2.0, "centre_eV": -2.82, "lower_mark_eV": -6.8, "upper_mark_eV": -0.5}, "Gd 4f": {"electrons_per_atom": 7.1, "centre_eV": -5.56, "lower_mark_eV": -5.6, "upper_mark_eV": -5.5}, "Pd 4d": {"electrons_per_atom": 9.3, "centre_eV": -3.49, "lower_mark_eV": -5.0, "upper_mark_eV": -2.0}, "Ge 4s": {"electrons_per_atom": 1.3, "centre_eV": -9.36, "lower_mark_eV": -10.3, "upper_mark_eV": -3.9}, "Ge 4p": {"electrons_per_atom": 3.0, "centre_eV": -3.44, "lower_mark_eV": -5.7, "upper_mark_eV": -0.7}}, "states_at_the_fermi_level_per_eV_per_atom": 0.38, "mean_states_per_eV_per_atom_in_ranges_from_the_fermi_level": {"−1.5 to 0 eV": 0.45, "−0.3 to 0 eV": 0.33, "0 to 0.3 eV": 0.4, "0 to 1.5 eV": 0.64}, "shares_at_the_fermi_level_percent": {"Gd 5d": 33, "Ge 4p": 26, "Pd 4d": 24, "Gd 4f": 2, "Ge 4s": 1, "the rest": 14}, "states_at_the_fermi_level_per_eV_per_atom_of_its_element": {"Gd 5d": 0.51, "Gd 4f": 0.024, "Pd 4d": 0.18, "Ge 4s": 0.02, "Ge 4p": 0.39}}, "ground_state": {"method": "r²SCAN", "program": "our DFT code", "energy_above_hull_meV_per_atom": 0, "magnetic_order": "ferromagnetic", "kind_of_order_is_decided_in_this_method": false}, "notes_on_the_results": {"notes": ["Within 1.5 eV of the Fermi level the density of states, per eV and atom and averaged over about 0.1 eV, is highest (4.70) at the upper end of that range. Within 1.5 eV of the Fermi level it is lowest (0.31) at −0.20 eV.", "The remaining notes are on the crystal's structure and ground state.", "The magnetic order is undecided, since the lowest states are too close to rank with confidence."]}, "run_times": {"this_property": ["Our DFT code, r²SCAN single point with density of states (16 atoms, 175 k-points, 1,080-point k-mesh for the density of states, spin-polarised): 3.8 min on 16 vCPUs (Intel Xeon)."]}}